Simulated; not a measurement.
{"formula": "Zr6AlC4", "space_group": "Cmcm", "property": "electric field gradients and quadrupole couplings", "method": {"name": "r²SCAN", "program": "dft", "known_error": "In our tests on 74 crystals, 83 quadrupole couplings of various elements lay typically 10% from the measured ones, and within 25% four times in five, though small ones can be far off."}, "notes": ["The gradients are for atoms at rest. Vzz is the tensor's principal value of largest size. A coupling is the size of eQVzz/h, for the isotope's tabulated quadrupole moment Q (Stone, IAEA, INDC(NDS)-0833, 2021). A site's number counts its element's sites in the structure's order."], "caution": "Some of these results are doubtful; see the notes after them.", "values": {"sites": {"Zr1": {"Vzz_1e21_V_per_m2": -3.55, "asymmetry": 0.43, "isotope": "91Zr", "quadrupole_coupling_size_MHz": 15.1, "highest_NQR_line_MHz": 4.38}, "Zr2": {"Vzz_1e21_V_per_m2": -9.01, "asymmetry": 0.81, "isotope": "91Zr", "quadrupole_coupling_size_MHz": 38.4, "highest_NQR_line_MHz": 10.5}, "Zr3": {"Vzz_1e21_V_per_m2": 5.13, "asymmetry": 0.16, "isotope": "91Zr", "quadrupole_coupling_size_MHz": 21.8, "highest_NQR_line_MHz": 6.51}, "Zr4": {"Vzz_1e21_V_per_m2": 3.42, "asymmetry": 0.28, "isotope": "91Zr", "quadrupole_coupling_size_MHz": 14.5, "highest_NQR_line_MHz": 4.3}, "Al": {"Vzz_1e21_V_per_m2": 1.44, "asymmetry": 0.03, "Vzz_axis": "along a", "isotope": "27Al", "quadrupole_coupling_size_MHz": 5.09, "highest_NQR_line_MHz": 1.53}, "C1": {"Vzz_1e21_V_per_m2": -0.25, "asymmetry": 0.97}, "C2": {"Vzz_1e21_V_per_m2": -0.95, "asymmetry": 0.39}}}, "structure": {"cell": {"a": 3.387, "b": 11.267, "c": 17.746}, "sites": [["Zr", "4a", 0, 0, 0], ["Zr", "4c", 0, 0.1442, 0.25], ["Zr", "8f", 0, 0.2745, 0.5779], ["Zr", "8f", 0, 0.4627, 0.1481], ["Al", "4c", 0, 0.839, 0.25], ["C", "8f", 0, 0.0889, 0.1218], ["C", "8f", 0, 0.3611, 0.0396]], "relaxed_in": "r²SCAN", "starting_structure": "a calculated one from the Alexandria database"}, "ground_state": {"method": "r²SCAN", "program": "dft", "energy_above_hull_meV_per_atom": 25, "magnetic_order": "none"}, "notes_on_the_results": {"notes": ["By Löwdin's projections, Al's p orbital along the axis of Vzz holds 0.79 electrons, and the two across it 0.92 each on average. These counts move charge from anions to cations, so they compare only between sites with like neighbours, and to about 0.03 electron. In our tests an imbalance of under 0.2 electron followed the gradient poorly.", "At Zr1, Zr2, Zr3, Zr4, C1 and C2, a coarser mesh of k-points may change the gradient by up to a quarter, or by 0.04 × 10²¹ V/m² where it is small.", "Where the asymmetry is near 1, Vzz's sign and axis say little."]}, "run_times": {"this_property": ["r²SCAN single point with electric field gradients, 2 runs (22 atoms): 14 s (300 k-points) and 26 s (588 k-points) on 16 vCPUs (AMD EPYC).", "r²SCAN single point (22 atoms, 300 k-points, spin-polarised): 92 s on 16 vCPUs (AMD EPYC).", "Together these used 35 vCPU-minutes."]}}